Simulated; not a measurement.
{"formula": "YIn2Sn", "space_group": "I-4m2", "property": "electric field gradients and quadrupole couplings", "method": {"name": "r²SCAN", "program": "dft", "known_error": "In our tests on 74 crystals, 83 quadrupole couplings of various elements lay typically 10% from the measured ones, and within 25% four times in five, though small ones can be far off."}, "notes": ["The gradients are for atoms at rest. Vzz is the tensor's principal value of largest size. A coupling is the size of eQVzz/h, for the isotope's tabulated quadrupole moment Q (Stone, IAEA, INDC(NDS)-0833, 2021). A site's number counts its element's sites in the structure's order.", "Spin–orbit coupling is left out, which can move the gradients at and beside In and Sn. In our tests it moved some heavy elements' by next to nothing, and Bi's in Bi₂Se₃ by over half.", "The remaining notes are on the crystal's structure and ground state.", "r²SCAN puts grey tin, the reference for Sn, about 0.1 eV per atom too far below white tin, the metal (against the real difference in Mehl et al., arXiv:2010.07168). So a metal's formation energy can be about 0.1 eV too high for each Sn atom, as our fit to measured intermetallics also finds, with a wide scatter. That changes its energy above the hull only where elemental Sn is a competing phase."], "caution": "Some of these results are doubtful; see the notes after them.", "values": {"sites": {"Y": {"Vzz_1e21_V_per_m2": -0.81, "asymmetry": 0.0}, "In1": {"Vzz_1e21_V_per_m2": 14.3, "asymmetry": 0.0, "Vzz_axis": "along c", "isotope": "115In", "quadrupole_coupling_size_MHz": 267, "highest_NQR_line_MHz": 44.4}, "In2": {"Vzz_1e21_V_per_m2": -7.92, "asymmetry": 0.0, "Vzz_axis": "along c", "isotope": "115In", "quadrupole_coupling_size_MHz": 148, "highest_NQR_line_MHz": 24.6}, "Sn": {"Vzz_1e21_V_per_m2": -7.86, "asymmetry": 0.0}}}, "structure": {"cell": {"a": 4.465, "c": 10.04}, "sites": [["Y", "2a", 0, 0, 0], ["In", "2b", 0, 0, 0.5], ["In", "2c", 0, 0.5, 0.25], ["Sn", "2d", 0, 0.5, 0.75]], "relaxed_in": "r²SCAN", "starting_structure": "a calculated one from the Alexandria database"}, "ground_state": {"method": "r²SCAN", "program": "dft", "energy_above_hull_meV_per_atom": 38, "magnetic_order": "none"}, "notes_on_the_results": {"notes": ["By Löwdin's projections, In1's p orbital along the axis of Vzz holds 0.48 electrons, and the two across it 0.70 each on average; In2's p orbital along the axis of Vzz holds 0.78 electrons, and the two across it 0.64 each on average. These counts move charge from anions to cations, so they compare only between sites with like neighbours, and to about 0.03 electron. In our tests such counts followed large changes of a gradient, but not always those of about 10%.", "At Y and Sn, a coarser mesh of k-points may change the gradient by up to a quarter, or by 0.04 × 10²¹ V/m² where it is small.", "The remaining notes are on the crystal's structure and ground state.", "Another structure of this formula, one from Alexandria in space group P4/mmm, lies 25 meV per atom below the crystal."]}, "run_times": {"this_property": ["r²SCAN single point with electric field gradients (4 atoms, 10,800 k-points): 17 s on 16 vCPUs (AMD EPYC).", "r²SCAN single point with electric field gradients (4 atoms, 3,888 k-points): 38 s on 4 vCPUs (Intel Xeon).", "r²SCAN single point (4 atoms, 2,025 k-points): 39 s on 4 vCPUs (Intel Xeon).", "Together these used 9.7 vCPU-minutes."]}}